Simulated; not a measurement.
{"formula": "Mg3Bi2", "space_group": "P-3m1", "property": "the elastic constants, and the bulk, shear and Young's moduli", "method": {"name": "small strains, starting from the crystal as relaxed in r²SCAN+D3", "program": "our DFT code", "run_in": "r²SCAN+D3", "as_run": ["Our DFT code strained the relaxed crystal, in r²SCAN+D3."], "in_general": "The cell is strained slightly along each independent direction, its atoms are relaxed, and the elastic constants are read from the stresses, in the ground state's own method and magnetic order. The moduli are Hill's means for a dense polycrystal at 0 K. They say how a perfect crystal gives at first, and nothing of when it yields or breaks. Our DFT code, VASP or ABINIT gives the forces and stresses, and our own scripts fit the constants to them. Outside our DFT code they also relax the atoms, and they correct VASP's stress for its cutoff."}, "notes": ["Our DFT code strained the relaxed crystal, in r²SCAN+D3."], "values": {"bulk_modulus_in_GPa": 43, "shear_modulus_in_GPa": 19, "Young's_modulus_in_GPa": 50}, "structure": {"cell": {"a": 4.63, "c": 7.343}, "sites": [["Mg", "1a", 0, 0, 0], ["Mg", "2d", "1/3", "2/3", 0.3712], ["Bi", "2d", "1/3", "2/3", 0.7773]], "relaxed_in": "r²SCAN+D3", "starting_structure": "a calculated one from the Materials Project"}, "notes_on_the_results": {"notes": ["Elastic constants in GPa (atoms relaxed under strains of about 1%, x along a and y in the plane of a and b): C₁₁ = 73.9, C₁₂ = 36.9, C₁₃ = 21.3, C₃₃ = 81.9, C₄₄ = 17.0, C₁₄ = −5.1.", "A polycrystal, by Hill's mean: bulk modulus 43.2 GPa, shear modulus 19.3 GPa, Young's modulus 50.3 GPa, Poisson's ratio 0.31."]}, "run_times": {"this_calculation": ["Our DFT code, r²SCAN+D3 relaxation in a fixed cell for the elastic constants, 4 runs (5 atoms, 2,025 k-points): from 36 s to 81 s (both of those: 3 steps) on 16 vCPUs, summing to 3.4 min."]}}